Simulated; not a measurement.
{"formula": "NaPtPS4", "space_group": "I4/mcm", "property": "relaxed structure and formation energy", "method": {"name": "r²SCAN", "program": "our DFT code", "known_error": "On compounds other than oxides and halides in our tests, it missed measured formation enthalpies by 0.06 eV per atom and volumes by 1.6% on average. Its competing phases and elements may have used any of our builds. Put on one zero, their energies agreed within 0.13 meV per atom in nine of ten, but about one magnetic run in fifty ended in another state."}, "notes": ["A learned potential took the relaxation's first steps, and DFT finished it. No distortion of lower symmetry was looked for, except any that an order of spins or orbitals brings, so the crystal may be unstable against one.", "The values with spin–orbit coupling rest on a further run, with no atom moved. All the others leave it out. In our tests on six compounds, our DFT code and VASP differed by 0.01 eV per atom on average in the coupling's effect on the formation energy.", "The hull is built from a list of measured and predicted phases of these elements, in the same method. Most of those were relaxed by a learned potential and then loosely by DFT, which in a few left the potential's cell as it was.", "In our tests the cohesive energies of 22 transition metals missed by 0.4 eV per atom on average, and a compound carries its elements' errors in proportion.", "The formation energy is relative to bcc Na, fcc Pt, black P (measured enthalpies usually start from red P or else from white P, which lies higher) and orthorhombic S₈.", "Our list of phases has no other structure of this formula, so none was compared.", "The gap in r²SCAN is typically 20 to 30% too narrow, by our tests."], "structure": {"cell": {"a": 7.318, "c": 12.447}, "sites": [["Na", "4a", 0, 0, 0.25], ["Pt", "4d", 0, 0.5, 0], ["P", "4b", 0, 0.5, 0.25], ["S", "16l", 0.1492, 0.6492, 0.1404]], "relaxed_in": "r²SCAN", "before_relaxation": {"source": "a calculated one, made by putting other elements into a structure from the Materials Project or the Crystallography Open Database and relaxing it with the learned potential PET-OMat", "space_group": "I4/mcm", "cell": {"a": 7.475, "c": 12.524}, "sites": [["Na", "4a", 0, 0, 0.25], ["Pt", "4d", 0, 0.5, 0], ["P", "4b", 0, 0.5, 0.25], ["S", "16l", 0.1461, 0.6461, 0.1404]]}}, "values": {"formation_energy_eV_per_atom": -0.666, "energy_above_hull_meV_per_atom": 12, "cohesive_energy_eV_per_atom": 3.8, "band_gap_eV": 1.73, "gap_is_direct": false, "least_direct_gap_eV": 1.96, "density_g_per_cm3": 3.76, "volume_Å3_per_atom": 23.8, "magnetic_order": "none", "formation_energy_with_spin_orbit_eV_per_atom": -0.655, "band_gap_with_spin_orbit_eV": 1.72, "least_direct_gap_with_spin_orbit_eV": 1.92, "dimensions_of_bonding": 3, "is_polar": false, "nearest_neighbours_Å": {"P–S": 2.06, "Pt–S": 2.33, "Na–S": 3.11}, "neighbours": {"Na": "8 S at 3.11 Å", "Pt": "4 S at 2.33 Å [PtS₄ square, angles 83 to 97°]", "P": "4 S at 2.06 Å", "S": "1 P at 2.06 Å, 1 Pt at 2.33 Å (P–S–Pt 90°) and 2 Na at 3.11 Å"}, "lowest_mixture_of_other_formulas": [{"formula": "Na2P2S6", "space_group": "P2_1/m", "share_of_atoms": 0.357, "formation_energy_eV_per_atom": -0.697, "structure_is_from": "the Materials Project"}, {"formula": "PtS2", "space_group": "P-3m1", "share_of_atoms": 0.321, "formation_energy_eV_per_atom": -0.45, "structure_is_from": "the Materials Project"}, {"formula": "Na4P2S6", "space_group": "C2/m", "share_of_atoms": 0.214, "formation_energy_eV_per_atom": -1.012, "structure_is_from": "the Materials Project"}, {"formula": "PtPS", "space_group": "Pbcn", "share_of_atoms": 0.107, "formation_energy_eV_per_atom": -0.632, "structure_is_by_analogy": true}], "energy_above_that_mixture_meV_per_atom": 12}, "notes_on_the_results": {"notes": ["Through its 8 S, Na shares edges with 4 Na and 4 P, and corners with 8 Pt. Through its 4 S, Pt shares edges with 2 P, and corners with 8 Na. Through its 4 S, P shares edges with 4 Na and 2 Pt.", "No moments survive from a start with parallel spins.", "The band gap is indirect, from the zone-boundary point k = (0, 0, 1) to the zone-boundary point k = (0.5, 0.5, 0). The least direct gap lies at the zone-boundary point k = (0.5, 0.5, 0). Here k is in the reciprocal axes of the conventional cell."]}, "run_times": {"relaxation_and_ground_state": ["The learned potential PET-MAD, first guess at the structure, which DFT may not use (14 atoms): 9 s on 4 vCPUs (AMD EPYC).", "Our DFT code, r²SCAN single point, 3 runs (14 atoms): from 4 s (16 k-points) to 11 s (32 k-points, spin-polarised) on 4 vCPUs, summing to 23 s.", "Our DFT code, r²SCAN relaxation (14 atoms, 32 k-points, 6 steps): 9 s on 4 vCPUs (AMD EPYC).", "Our DFT code, r²SCAN single point with band energies, 3 runs (14 atoms, 32 k-points): from 7 s (bands at 18 k-points) to 9 s (bands at 43 k-points) on 4 vCPUs (AMD EPYC), summing to 23 s.", "Our DFT code, r²SCAN+SOC single point with band energies (14 atoms, 16 k-points, bands at 9 k-points): 10 s on 16 vCPUs (Intel Xeon).", "Together these used 6.9 vCPU-minutes."]}}